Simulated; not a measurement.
{"formula": "CsKNa2Se2", "space_group": "P4mm", "property": "band gap", "method": {"name": "HSE06, without phonons or spin–orbit coupling, but for the values that name the coupling", "program": "dft", "known_error": "In our tests on 150 semiconductors to which it gave 1 to 4 eV, HSE06 missed the measured gap by 0.3 eV on average, and was up to about 1 eV too narrow in ionic ones."}, "notes": ["The change that spin–orbit coupling makes to the gap is from HSE06 made self-consistent with it.", "In our tests on 16 gaps under 4 eV, HSE06 with the coupling was 0.2 eV narrower than measured on average, and it can be 1 eV narrower in an ionic crystal."], "structure": {"cell": {"a": 4.848, "c": 7.898}, "sites": [["Cs", "1a", 0, 0, 0], ["K", "1b", 0.5, 0.5, 0.3022], ["Na", "2c", 0.5, 0, 0.6468], ["Se", "1a", 0, 0, 0.4411], ["Se", "1b", 0.5, 0.5, 0.8519]], "relaxed_in": "r²SCAN+rVV10", "starting_structure": "a calculated one from the Open Quantum Materials Database"}, "values": {"band_gap_eV": 2.9, "gap_type": "indirect", "valence_top_at": "Z", "conduction_bottom_at": "Γ", "least_direct_gap_eV": 2.99, "least_direct_gap_at": "Γ", "band_gap_with_spin_orbit_eV": 2.76, "least_direct_gap_with_spin_orbit_eV": 2.86}, "ground_state": {"method": "r²SCAN+rVV10", "program": "dft", "energy_above_hull_meV_per_atom": 24, "band_gap_eV": 2.51, "magnetic_order": "none"}, "run_times": {"this_property": ["HSE06 single point with band energies (6 atoms, 75 k-points, bands at 5 k-points): 11 s on 16 vCPUs (AMD EPYC).", "r²SCAN+SOC single point with band energies (6 atoms, 36 k-points, with a search for the band edges over many further k-points): 4 s on 16 vCPUs (AMD EPYC).", "HSE06+SOC single point with band energies (6 atoms, 75 k-points, bands at 1 k-point): 1.9 min on 16 vCPUs (Intel Xeon).", "r²SCAN single point, 2 runs (6 atoms): 7 s (75 k-points) and 22 s (192 k-points) on 4 vCPUs (Intel Xeon).", "r²SCAN single point with band energies, 2 runs (6 atoms, 75 k-points): 16 s (bands at 12 k-points) and 30 s (bands at 59 k-points) on 4 vCPUs (Intel Xeon).", "Together these used 39 vCPU-minutes."]}}